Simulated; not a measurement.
{"subject": "Diffusion of Zn along the coincidence interface of Rh(111) with β-Si3N4(0001)", "series": ["Solutes and the host's own atoms diffusing along the coincidence interface of Rh(111) with β-Si3N4(0001), in which the moving element changes", "Diffusion of Zn along interfaces of Rh (fcc), in which the liner or cap changes"], "method": "Plane-wave PAW r²SCAN, at a cutoff of 510 eV, with no spin–orbit coupling, zero-point energy, tunnelling or entropy. The periodic cell has 293 sites and one defect, 13.4 Å from its images. Its size is fixed, as are the atoms at its second interface, 10.7 Å away through the Rh and 12.0 Å on the other side. The perfect crystal's cell has 108 sites, and meshes that are about as dense. A learned potential proposed the defect's forms and the hops between them, some of several atoms at once, from 4.4 Å into the Rh, where heights are negative, to 1.0 Å beyond the interface. The guest wasn't tried on the sites of the Si3N4 or inside that, where it may lie lower. An optimiser of ours then relaxed on r²SCAN's forces the forms that might be lowest, and the forms and saddles of the lowest routes, aiming at 0.03 eV/Å, on 2 k-points and with a Gaussian smearing of 0.25 eV. Those runs had no spin. It passed by those of the host's hops that the potential, corrected by the case's DFT results, put about 0.3 eV or more under their route's top. Hops in which atoms pass from site to site in a ring round the cell were left out. Each relaxed hop was traced from end to end, in steps that move no atom by more than about 1 Å, so a short one may have no points but its ends and its top. No frequencies were calculated. Each energy is a single point on 19 k-points, with a search for lower electronic states, extrapolated from a smearing of 0.15 eV. There the program solves a few k-points and interpolates to the rest, and the search's trials take a coarser mesh. The other methods are such single points on r²SCAN's deciding structures, on 19 k-points, scaled to their own volume of Rh: PBEsol (480 eV, lengths × 0.9943) and RPBE (480 eV, lengths × 1.0142). Lengths, charges and moments are r²SCAN's. A route is a chain of hops that carries Zn on without end, at least partly along the named direction, and its migration barrier is its highest point over that defect's lowest form. A guest and its vacancy or extra atom travel together, within about half the cell's width, so routes on which they part are left out. Each activation energy counts from the lowest state in its own cell, so where the interface binds the mover it can have a higher one than the crystal and still carry more. An activation energy adds the cost of forming that defect from the lowest state of Zn in the same cell, with the host's atoms taken from or given to the perfect crystal.", "known_errors": "In random cases without a gap, a second search, twice as hard and on another potential, changed the easiest direction's value by 0.03 eV on average (2% of the mean value), and by over 0.1 eV in 4 of 32, and the other direction's by 0.02 eV on average (1% of the mean value), and by over 0.1 eV in 3 of 32. In tests, mostly of metals' grain boundaries, a new search in a cell of about twice the area changed the easiest direction's value by 0.15 eV on average (8% of the mean value), and by over 0.1 eV in 7 of 12, and the other direction's by 0.13 eV on average (6% of the mean value), and by over 0.1 eV in 3 of 11. One ordered boundary or interface at 0 K isn't a real one, which is more disordered and has many routes.", "lab_check": "This sort missed its lab check, of activation energies along wires' interfaces. Differences between liners or caps were off by 0.39 eV, or 128% of their measured size. Real liners and caps are often amorphous, and ours are crystals.", "clean_interface": {"method": "r²SCAN", "surface_cells_of_wire_and_partner": [25, 3], "angle_between_their_shortest_lattice_vectors_deg": 30.0, "wire_strain_percent": 0, "partner_principal_strains_percent": [2.0, 2.0], "wire_thickness_A": 10.7, "partner_thickness_A": 12.0, "wire_atoms_in_a_full_layer": 25, "wire_atoms_added_at_the_interface": 0, "wires_outer_layers": [{"atoms": 25, "spacing_from_the_partners_first_layer_A": 1.95}], "pairs_across_the_interface": {"Rh-N": {"shortest_A": 2.08, "within_2.56_A": {"pairs_per_nm2": 11.5, "mean_A": 2.2}}, "Rh-Si": {"shortest_A": 2.26, "within_3.04_A": {"pairs_per_nm2": 19.2, "mean_A": 2.67}}}, "work_of_separation_J_m2": 2.5, "work_of_parting_one_layer_within_the_wire_J_m2": 3.88, "found_by": "learned potentials' searches over translations and the number of the wire's atoms, with the lowest forms relaxed in r²SCAN. The orientation and termination were chosen, and the interface was kept sharp."}, "in_the_perfect_crystal": [{"defect": "Zn on a site", "searched": {"PET-MAD": {"starts": 5, "forms": 1}, "r²SCAN": {"forms": 1}}, "forms": [{"form": "A", "Zn": {"neighbours_A": {"Rh": [2.69, 2.69, 2.69, 2.69, 2.69, 2.69, 2.69, 2.69, 2.69, 2.69, 2.69, 2.69]}, "next_atom_beyond_those_A": 3.79, "Voronoi_volume_A3": 13.7, "from_the_nearest_Rh_site_A": 0.0, "Bader_charge_e": 0.52}, "over_the_lowest_form_eV": {"r²SCAN": 0.0}}], "lowest_form_over_the_lowest_state_of_Zn_here_eV": {"r²SCAN": 0.0, "PBEsol": 0.0, "RPBE": 0.0}}, {"defect": "Zn in place of Rh, with one Rh vacancy", "searched": {"PET-MAD": {"starts": 20, "forms": 5, "paths": 11}, "r²SCAN": {"forms": 4, "paths": 2, "further_tops_looked_at": 2}}, "forms": [{"form": "A", "Zn": {"neighbours_A": {"Rh": [2.68, 2.68, 2.68, 2.68, 2.69, 2.69, 2.7, 2.7, 2.7, 2.7, 2.71, 2.73]}, "next_atom_beyond_those_A": 3.77, "Voronoi_volume_A3": 13.8, "from_the_nearest_Rh_site_A": 0.03, "Bader_charge_e": 0.53}, "emptiest_Rh_site_before_it_was_emptied": {"neighbours_A": {"Rh": [2.69, 2.69, 2.69, 2.69, 2.69, 2.69, 2.69, 2.69, 2.69, 2.69, 2.69, 2.69]}, "next_atom_beyond_those_A": 3.8, "Voronoi_volume_A3": 13.7}, "nearest_atom_to_that_site_now_A": 2.63, "Zn_to_that_A": 5.35, "over_the_lowest_form_eV": {"r²SCAN": 0.0}}, {"form": "B", "Zn": {"neighbours_A": {"Rh": [2.65, 2.65, 2.65, 2.65, 2.67, 2.68, 2.72, 2.72, 2.72, 2.72, 2.76]}, "next_atom_beyond_those_A": 3.7, "Voronoi_volume_A3": 14.9, "from_the_nearest_Rh_site_A": 0.08, "Bader_charge_e": 0.5}, "emptiest_Rh_site_before_it_was_emptied": {"neighbours_A": {"Rh": [2.69, 2.69, 2.69, 2.69, 2.69, 2.69, 2.69, 2.69, 2.69, 2.69, 2.69, 2.69]}, "next_atom_beyond_those_A": 3.8, "Voronoi_volume_A3": 13.7}, "nearest_atom_to_that_site_now_A": 2.61, "Zn_to_that_A": 2.61, "over_the_lowest_form_eV": {"r²SCAN": 0.01}}, {"form": "C", "Zn": {"neighbours_A": {"Rh": [2.68, 2.68, 2.68, 2.69, 2.69, 2.69, 2.69, 2.69, 2.69, 2.69, 2.71, 2.71]}, "next_atom_beyond_those_A": 3.79, "Voronoi_volume_A3": 13.8, "from_the_nearest_Rh_site_A": 0.0, "Bader_charge_e": 0.51}, "emptiest_Rh_site_before_it_was_emptied": {"neighbours_A": {"Rh": [2.69, 2.69, 2.69, 2.69, 2.69, 2.69, 2.69, 2.69, 2.69, 2.69, 2.69, 2.69]}, "next_atom_beyond_those_A": 3.8, "Voronoi_volume_A3": 13.7}, "nearest_atom_to_that_site_now_A": 2.64, "Zn_to_that_A": 4.65, "over_the_lowest_form_eV": {"r²SCAN": 0.03}}, {"form": "D", "Zn": {"neighbours_A": {"Rh": [2.68, 2.68, 2.69, 2.69, 2.69, 2.69, 2.69, 2.69, 2.69, 2.69, 2.7, 2.7]}, "next_atom_beyond_those_A": 3.79, "Voronoi_volume_A3": 13.8, "from_the_nearest_Rh_site_A": 0.0, "Bader_charge_e": 0.51}, "emptiest_Rh_site_before_it_was_emptied": {"neighbours_A": {"Rh": [2.69, 2.69, 2.69, 2.69, 2.69, 2.69, 2.69, 2.69, 2.69, 2.69, 2.69, 2.69]}, "next_atom_beyond_those_A": 3.8, "Voronoi_volume_A3": 13.7}, "nearest_atom_to_that_site_now_A": 2.64, "Zn_to_that_A": 6.01, "over_the_lowest_form_eV": {"r²SCAN": 0.07}}], "lowest_form_over_the_lowest_state_of_Zn_here_eV": {"r²SCAN": 1.78, "PBEsol": 2.0, "RPBE": 1.65}, "main_hops": [{"hop": 1, "between_forms": ["B", "B"], "atoms_that_move_A": [["Zn", 2.53]], "Zn_at_the_top": {"neighbours_A": {"Rh": [2.43, 2.43, 2.43, 2.43]}, "next_atom_beyond_those_A": 2.94, "Voronoi_volume_A3": 17.1, "Bader_charge_e": 0.53}, "top_over_its_two_ends_eV": {"r²SCAN": [0.7, 0.7]}, "top_over_the_lowest_form_eV": {"r²SCAN": 0.71}}, {"hop": 2, "between_forms": ["B", "B"], "atoms_that_move_A": [["Rh", 2.65]], "Rh_at_the_top": {"neighbours_A": {"Rh": [2.44, 2.48, 2.5, 2.85, 2.86, 2.97, 2.97], "Zn": [2.45]}, "next_atom_beyond_those_A": 3.47, "Voronoi_volume_A3": 17.2, "Bader_charge_e": -0.0}, "top_over_its_two_ends_eV": {"r²SCAN": [1.69, 1.69]}, "top_over_the_lowest_form_eV": {"r²SCAN": 1.7}}], "lowest_route_in_any_direction": {"hops_in_a_repeat": 4, "repeat_A": 2.69, "highest_hop": 2, "migration_barrier_eV": {"r²SCAN": 1.7, "PBEsol": 1.82, "RPBE": 1.59}}}, {"defect": "Zn as an interstitial, or on a site beside an interstitial Rh atom", "not_calculated": "The learned potential put this defect's forms, and any routes that it found, over 1 eV above another's."}], "at_the_interface": [{"defect": "Zn on a site", "searched": {"PET-MAD": {"starts": 34, "forms": 18}, "r²SCAN": {"forms": 4}}, "forms": [{"form": "A", "Zn": {"height_A": -1.06, "neighbours_A": {"Rh": [2.6, 2.62, 2.66, 2.67, 2.69, 2.69, 2.7, 2.7, 2.71], "N": [3.04, 3.1], "Si": [3.05]}, "next_atom_beyond_those_A": 3.55, "Voronoi_volume_A3": 15.3, "from_the_nearest_Rh_site_A": 0.04, "Bader_charge_e": 0.53}, "over_the_lowest_form_eV": {"r²SCAN": 0.0}}, {"form": "B", "Zn": {"height_A": -1.04, "neighbours_A": {"Rh": [2.52, 2.53, 2.53, 2.66, 2.67, 2.67, 2.76, 2.76, 2.76]}, "next_atom_beyond_those_A": 3.17, "Voronoi_volume_A3": 15.1, "from_the_nearest_Rh_site_A": 0.02, "Bader_charge_e": 0.52}, "over_the_lowest_form_eV": {"r²SCAN": 0.02}}], "lowest_form_over_the_lowest_state_of_Zn_here_eV": {"r²SCAN": 0.0, "PBEsol": 0.0, "RPBE": 0.0}}, {"defect": "Zn in place of Rh, with one Rh vacancy", "searched": {"PET-MAD": {"starts": 292, "forms": 266, "paths": 424}, "r²SCAN": {"forms": 22, "paths": 9, "further_tops_looked_at": 10}}, "forms": [{"form": "A", "Zn": {"height_A": -0.99, "neighbours_A": {"Rh": [2.56, 2.59, 2.59, 2.66, 2.66, 2.7, 2.72, 2.77, 2.91], "N": [3.08, 3.16, 3.24, 3.29]}, "next_atom_beyond_those_A": 3.67, "Voronoi_volume_A3": 15.6, "from_the_nearest_Rh_site_A": 0.23, "Bader_charge_e": 0.55}, "emptiest_Rh_site_before_it_was_emptied": {"height_A": -1.06, "neighbours_A": {"N": [2.18], "Si": [2.34]}, "next_atom_beyond_those_A": 2.64, "Voronoi_volume_A3": 13.1}, "nearest_atom_to_that_site_now_A": 2.07, "Zn_to_that_A": 4.99, "over_the_lowest_form_eV": {"r²SCAN": 0.0}}, {"form": "B", "Zn": {"height_A": -0.98, "neighbours_A": {"Rh": [2.57, 2.59, 2.6, 2.61, 2.62, 2.7, 2.8, 2.99], "N": [2.98, 3.14]}, "next_atom_beyond_those_A": 3.24, "Voronoi_volume_A3": 16.7, "from_the_nearest_Rh_site_A": 0.27, "Bader_charge_e": 0.53}, "emptiest_Rh_site_before_it_was_emptied": {"height_A": -0.85, "neighbours_A": {"N": [2.32, 2.78], "Si": [2.41, 2.8], "Rh": [2.55, 2.63, 2.66, 2.68, 2.71, 2.77, 2.85, 2.88, 2.94]}, "next_atom_beyond_those_A": 3.52, "Voronoi_volume_A3": 13.5}, "nearest_atom_to_that_site_now_A": 2.29, "Zn_to_that_A": 2.29, "over_the_lowest_form_eV": {"r²SCAN": 0.06}}, {"form": "C", "Zn": {"height_A": -1.04, "neighbours_A": {"Rh": [2.47, 2.56, 2.58, 2.63, 2.67, 2.68, 2.69, 2.95], "N": [2.7, 3.22], "Si": [2.76]}, "next_atom_beyond_those_A": 3.56, "Voronoi_volume_A3": 15.7, "from_the_nearest_Rh_site_A": 0.25, "Bader_charge_e": 0.54}, "emptiest_Rh_site_before_it_was_emptied": {"height_A": -1.0, "neighbours_A": {"N": [2.08], "Si": [2.4], "Rh": [2.61, 2.62, 2.64, 2.64, 2.66, 2.71, 2.72, 2.73, 2.85]}, "next_atom_beyond_those_A": 3.29, "Voronoi_volume_A3": 12.8}, "nearest_atom_to_that_site_now_A": 1.87, "Zn_to_that_A": 2.57, "over_the_lowest_form_eV": {"r²SCAN": 0.26}}, {"form": "D", "Zn": {"height_A": -0.85, "neighbours_A": {"N": [2.14]}, "next_atom_beyond_those_A": 2.58, "Voronoi_volume_A3": 16.2, "from_the_nearest_Rh_site_A": 0.05, "Bader_charge_e": 0.64}, "emptiest_Rh_site_before_it_was_emptied": {"height_A": -0.9, "neighbours_A": {"N": [2.47], "Si": [2.49], "Rh": [2.64, 2.64, 2.67, 2.71, 2.71, 2.73, 2.74, 2.78, 2.81]}, "next_atom_beyond_those_A": 3.33, "Voronoi_volume_A3": 15.0}, "nearest_atom_to_that_site_now_A": 2.47, "Zn_to_that_A": 2.66, "over_the_lowest_form_eV": {"r²SCAN": 0.65}}, {"form": "E", "Zn": {"height_A": -1.09, "neighbours_A": {"Rh": [2.58, 2.62, 2.63, 2.64, 2.66, 2.66, 2.68, 2.9], "N": [2.73], "Si": [2.77]}, "next_atom_beyond_those_A": 3.34, "Voronoi_volume_A3": 16.9, "from_the_nearest_Rh_site_A": 0.22, "Bader_charge_e": 0.51}, "emptiest_Rh_site_before_it_was_emptied": {"height_A": -0.85, "neighbours_A": {"N": [2.11]}, "next_atom_beyond_those_A": 2.63, "Voronoi_volume_A3": 14.3}, "nearest_atom_to_that_site_now_A": 2.24, "Zn_to_that_A": 2.6, "over_the_lowest_form_eV": {"r²SCAN": 1.16}}], "lowest_form_over_the_lowest_state_of_Zn_here_eV": {"r²SCAN": 0.73, "PBEsol": 0.73, "RPBE": 0.68}, "main_hops": [{"hop": 1, "between_forms": ["D", "E"], "atoms_that_move_A": [["Zn", 2.54]], "Zn_at_the_top": {"height_A": -0.77, "neighbours_A": {"Rh": [2.41, 2.42, 2.58]}, "next_atom_beyond_those_A": 2.86, "Voronoi_volume_A3": 19.2, "Bader_charge_e": 0.61}, "top_over_its_two_ends_eV": {"r²SCAN": [0.95, 0.44]}, "top_over_the_lowest_form_eV": {"r²SCAN": 1.6}}, {"hop": 2, "between_forms": ["C", "E"], "atoms_that_move_A": [["Rh", 2.68]], "Rh_at_the_top": {"height_A": -1.1, "neighbours_A": {"Si": [2.3], "Zn": [2.41], "Rh": [2.43, 2.65, 2.74, 2.89, 2.95], "N": [2.82]}, "next_atom_beyond_those_A": 3.36, "Voronoi_volume_A3": 16.9, "Bader_charge_e": -0.33}, "top_over_its_two_ends_eV": {"r²SCAN": [1.83, 0.94]}, "top_over_the_lowest_form_eV": {"r²SCAN": 2.1}}], "lowest_route_along_[-101]": {"hops_in_a_repeat": 28, "repeat_A": {"[-101]": 13.44, "[1-21]": 0.0}, "highest_hop": 2, "migration_barrier_eV": {"r²SCAN": 2.1, "PBEsol": 2.25, "RPBE": 1.95}}, "lowest_route_along_[1-21]": {"hops_in_a_repeat": 28, "repeat_A": {"[-101]": 6.72, "[1-21]": 11.64}, "highest_hop": 2, "migration_barrier_eV": {"r²SCAN": 2.1, "PBEsol": 2.25, "RPBE": 1.95}}}, {"defect": "Zn as an interstitial, or on a site beside an interstitial Rh atom", "searched": {"PET-MAD": {"starts": 271, "forms": 80, "paths": 481}, "r²SCAN": {"forms": 16, "paths": 9, "further_tops_looked_at": 8}}, "forms": [{"form": "A", "Zn": {"height_A": -1.06, "neighbours_A": {"Rh": [2.54, 2.55, 2.56, 2.65, 2.65, 2.67, 2.72, 2.73, 2.79], "N": [3.07, 3.17, 3.19, 3.3]}, "next_atom_beyond_those_A": 3.67, "Voronoi_volume_A3": 15.1, "from_the_nearest_Rh_site_A": 0.02, "Bader_charge_e": 0.52}, "Rh_atom_farthest_off_a_site": {"height_A": 0.98, "neighbours_A": {"N": [2.02, 2.18, 2.2]}, "next_atom_beyond_those_A": 2.44, "Voronoi_volume_A3": 14.0, "from_the_nearest_Rh_site_A": 2.41}, "Zn_to_that_A": 4.83, "host_atoms_well_off_their_sites": 2, "over_the_lowest_form_eV": {"r²SCAN": 0.0}}, {"form": "B", "Zn": {"height_A": -1.4, "neighbours_A": {"Rh": [2.32, 2.42, 2.47, 2.58, 2.63, 2.64, 2.64, 2.67, 2.75, 3.04], "Si": [2.84], "N": [2.97]}, "next_atom_beyond_those_A": 3.35, "Voronoi_volume_A3": 12.9, "from_the_nearest_Rh_site_A": 0.53, "Bader_charge_e": 0.5}, "Rh_atom_farthest_off_a_site": {"height_A": 0.71, "neighbours_A": {"N": [2.18, 2.28, 2.57], "Zn": [2.32], "Si": [2.49, 2.67], "Rh": [2.6]}, "next_atom_beyond_those_A": 2.82, "Voronoi_volume_A3": 14.0, "from_the_nearest_Rh_site_A": 1.81}, "Zn_to_that_A": 2.32, "host_atoms_well_off_their_sites": 1, "over_the_lowest_form_eV": {"r²SCAN": 0.95}}, {"form": "C", "Zn": {"height_A": -1.55, "neighbours_A": {"Rh": [2.26, 2.36, 2.47, 2.47, 2.54, 2.62, 2.65, 2.76, 2.87, 2.93], "N": [2.92]}, "next_atom_beyond_those_A": 3.34, "Voronoi_volume_A3": 12.8, "from_the_nearest_Rh_site_A": 0.72, "Bader_charge_e": 0.48}, "Rh_atom_farthest_off_a_site": {"height_A": 0.5, "neighbours_A": {"N": [1.91, 2.33], "Zn": [2.26], "Si": [2.44, 2.48], "Rh": [2.6]}, "next_atom_beyond_those_A": 2.68, "Voronoi_volume_A3": 12.1, "from_the_nearest_Rh_site_A": 1.57}, "Zn_to_that_A": 2.26, "host_atoms_well_off_their_sites": 2, "over_the_lowest_form_eV": {"r²SCAN": 2.6}}], "lowest_form_over_the_lowest_state_of_Zn_here_eV": {"r²SCAN": 0.52, "PBEsol": 0.47, "RPBE": 0.55}, "main_hops": [{"hop": 1, "between_forms": ["C", "one that isn't listed"], "atoms_that_move_A": [["Rh", 3.61], ["Zn", 0.91]], "Zn_at_the_top": {"height_A": -1.57, "neighbours_A": {"Rh": [2.25, 2.36, 2.41, 2.49, 2.54, 2.62, 2.67, 2.81, 2.85, 2.89], "N": [2.74]}, "next_atom_beyond_those_A": 3.25, "Voronoi_volume_A3": 12.5, "Bader_charge_e": 0.49}, "top_over_the_lowest_form_eV": {"r²SCAN": 2.92}}, {"hop": 2, "between_forms": ["C", "B"], "atoms_that_move_A": [["Zn", 2.76], ["Rh", 1.56], ["Rh", 1.53], ["Si", 1.22]], "Zn_at_the_top": {"height_A": -1.35, "neighbours_A": {"Rh": [2.3, 2.38, 2.4, 2.43, 2.53, 2.71, 2.84], "N": [2.57]}, "next_atom_beyond_those_A": 3.09, "Voronoi_volume_A3": 13.8, "Bader_charge_e": 0.48}, "top_over_its_two_ends_eV": {"r²SCAN": [0.38, 2.04]}, "top_over_the_lowest_form_eV": {"r²SCAN": 2.98}}], "lowest_route_along_[-101]": {"hops_in_a_repeat": 15, "repeat_A": {"[-101]": 6.72, "[1-21]": 11.64}, "highest_hop": 2, "migration_barrier_eV": {"r²SCAN": 2.98, "PBEsol": 3.21, "RPBE": 2.84}}, "lowest_route_along_[1-21]": {"hops_in_a_repeat": 15, "repeat_A": {"[-101]": 6.72, "[1-21]": 11.64}, "highest_hop": 2, "migration_barrier_eV": {"r²SCAN": 2.98, "PBEsol": 3.21, "RPBE": 2.84}}}], "result": {"in the perfect crystal": {"carried_in_r²SCAN_by": "Zn in place of Rh, with one Rh vacancy", "activation_energy_eV": {"r²SCAN": 3.48, "PBEsol": 3.82, "RPBE": 3.24}}, "along [-101]": {"carried_in_r²SCAN_by": "Zn in place of Rh, with one Rh vacancy", "activation_energy_eV": {"r²SCAN": 2.83, "PBEsol": 2.98, "RPBE": 2.63}}, "along [1-21]": {"carried_in_r²SCAN_by": "Zn in place of Rh, with one Rh vacancy", "activation_energy_eV": {"r²SCAN": 2.83, "PBEsol": 2.98, "RPBE": 2.63}}, "segregation_energy_eV_negative_if_bound": {"r²SCAN": -0.54, "PBEsol": -0.64, "RPBE": -0.53}, "easiest_top_over_the_lowest_state_in_the_perfect_crystal_eV": {"r²SCAN": 2.29, "PBEsol": 2.33, "RPBE": 2.1}, "easiest_direction_less_the_perfect_crystal_eV": {"r²SCAN": -0.65, "PBEsol": -0.84, "RPBE": -0.61}, "agreement": "The methods agree on the sign. In r²SCAN, PBEsol and RPBE the activation energy is lower along the interface. They span 0.23 eV, or 27% of the largest.", "with_the_segregation_energy_counted": {"about": "That difference plus the segregation energy is the change in the activation energy of the flux of Zn, while it's dilute and in equilibrium with the perfect crystal. A strongly bound one soon fills its sites, and then gains less.", "easiest_direction_less_the_perfect_crystal_eV": {"r²SCAN": -1.19, "PBEsol": -1.48, "RPBE": -1.15}, "agreement": "The methods agree on the sign. In r²SCAN, PBEsol and RPBE that flux has a lower activation energy along the interface. They span 0.33 eV, or 22% of the largest."}, "log10_rates": {"about": "The common logarithm of (kT/h) exp(−E/kT), per second, with that activation energy as E. The prefactor is assumed, and entropies and correlation are left out, so it may be off by a few powers of ten.", "at_100_C": {"easiest direction": {"r²SCAN": -25.3, "PBEsol": -27.4, "RPBE": -22.6, "spread": 4.8}, "perfect crystal": {"r²SCAN": -34.1, "PBEsol": -38.7, "RPBE": -30.9, "spread": 7.8}}, "at_400_C": {"easiest direction": {"r²SCAN": -8.0, "PBEsol": -9.2, "RPBE": -6.5, "spread": 2.7}, "perfect crystal": {"r²SCAN": -12.9, "PBEsol": -15.5, "RPBE": -11.1, "spread": 4.4}}}}, "structures": {"of": "Zn in place of Rh, with one Rh vacancy, at the interface, relaxed in r²SCAN", "cell_A": [[13.4368, 0.0, 0.0], [-6.7184, 11.6366, 0.0], [0.0, 0.0, 22.7301]], "interface_at_z_A": 11.37, "symbols": "Si Si Si N N N N Si Si Si N N N N Si Si Si N N N N Si Si Si N N N N Si Si Si N N N N Si Si Si N N N N Rh Rh Rh Rh Rh Rh Rh Rh Rh Rh Rh Rh Rh Rh Rh Rh Rh Rh Rh Rh Rh Rh Rh Rh Rh Si Si Si N N N N Si Si Si N N N N Si Si Si N N N N Si Si Si N N N N Si Si Si N N N N Si Si Si N N N N Si Si Si N N N N Si Si Si N N N N Si Si Si N N N N Si Si Si N N N N Si Si Si N N N N Si Si Si N N N N Si Si Si N N N N Si Si Si N N N N Si Si Si N N N N Si Si Si N N N N Si Si Si N N N N Si Si Si N N N N Rh Rh Rh Rh Rh Rh Rh Rh Rh Rh Rh Rh Rh Rh Rh Rh Rh Rh Rh Rh Rh Rh Rh Rh Rh Rh Rh Rh Rh Rh Rh Rh Rh Rh Rh Rh Rh Rh Rh Rh Rh Rh Rh Rh Rh Rh Rh Rh Rh Rh Rh Rh Rh Rh Rh Rh Rh Rh Rh Rh Rh Rh Rh Rh Rh Rh Rh Rh Rh Rh Rh Rh Rh Rh Rh Rh Rh Rh Rh Rh Rh Rh Rh Rh Rh Rh Rh Rh Rh Rh Rh Rh Rh Rh Rh Rh Rh Rh Zn", "lowest_form_A": [[5.54, 6.32, 21.01], [5.15, 9.35, 21.0], [2.75, 7.55, 20.96], [4.5, 7.74, 21.07], [11.21, 1.06, 20.9], [6.91, 1.42, 20.9], [2.03, 9.16, 20.9], [-1.2, 10.26, 21.0], [5.16, 1.6, 20.96], [-4.02, 11.43, 21.01], [-2.27, 11.63, 21.07], [4.49, 4.95, 20.89], [0.19, 5.29, 20.89], [2.04, 1.4, 20.89], [-1.2, 2.49, 20.96], [-1.53, 5.52, 21.01], [9.48, 3.67, 21.0], [-2.23, 3.91, 21.07], [-2.25, 8.87, 20.9], [6.88, 9.14, 20.9], [8.8, 5.27, 20.9], [7.87, 1.4, 22.33], [1.57, 10.0, 22.33], [10.71, 0.25, 22.33], [8.96, 0.0, 22.29], [2.17, 6.68, 22.28], [6.59, 6.1, 22.42], [4.6, 10.22, 22.42], [1.18, 5.32, 22.3], [1.52, 2.25, 22.3], [4.01, 4.08, 22.3], [2.24, 3.88, 22.2], [-4.73, 10.64, 22.42], [-0.17, 10.3, 22.42], [4.7, 2.54, 22.28], [7.78, 9.15, 22.37], [8.34, 6.04, 22.37], [-2.68, 8.09, 22.37], [-4.48, 7.76, 22.28], [9.01, 2.75, 22.42], [-0.16, 2.42, 22.28], [-1.86, 6.54, 22.42], [-5.71, 11.63, 1.37], [-0.47, 2.35, 1.54], [-1.8, 4.59, 1.66], [-3.11, 6.84, 1.65], [-4.36, 9.4, 1.65], [3.65, 0.03, 1.66], [2.27, 2.32, 1.72], [0.87, 4.64, 1.72], [-0.51, 6.89, 1.37], [-1.77, 9.26, 1.48], [-0.43, 11.61, 1.4], [4.92, 2.31, 1.54], [3.58, 4.69, 1.72], [2.26, 6.99, 1.54], [0.9, 9.22, 1.62], [8.96, 0.0, 1.68], [7.53, 2.38, 1.62], [6.22, 4.76, 1.37], [4.87, 7.02, 1.66], [3.6, 9.34, 1.4], [11.73, 0.05, 1.62], [10.27, 2.33, 1.4], [8.9, 4.66, 1.48], [7.47, 7.04, 1.65], [6.3, 9.36, 1.48], [5.61, 6.37, 12.32], [5.21, 9.52, 12.32], [2.83, 7.54, 12.35], [4.59, 7.85, 12.38], [11.25, 1.24, 12.4], [6.78, 1.48, 12.37], [2.18, 9.14, 12.35], [-1.09, 10.39, 12.13], [5.11, 1.81, 12.32], [-4.04, 11.47, 12.3], [-2.29, 11.78, 12.19], [4.47, 5.03, 12.29], [0.14, 5.25, 12.26], [1.89, 1.36, 12.34], [-1.21, 2.62, 12.39], [-1.58, 5.58, 12.3], [9.29, 3.78, 12.34], [11.07, 3.98, 12.39], [-2.11, 8.92, 12.16], [6.94, 9.34, 12.25], [8.71, 5.38, 12.33], [7.87, 1.45, 13.67], [1.54, 10.07, 13.64], [10.69, 0.29, 13.68], [8.95, 0.06, 13.6], [2.24, 6.7, 13.75], [6.53, 6.4, 13.79], [4.71, 10.33, 13.76], [1.18, 5.3, 13.67], [1.5, 2.32, 13.71], [3.93, 4.16, 13.71], [2.22, 3.91, 13.61], [-4.44, 10.63, 13.76], [-0.21, 10.29, 13.67], [4.63, 2.57, 13.79], [7.95, 9.26, 13.68], [8.26, 6.26, 13.72], [-2.69, 8.05, 13.62], [-4.45, 7.86, 13.61], [8.87, 2.89, 13.75], [-0.21, 2.59, 13.8], [-2.0, 6.45, 13.73], [5.51, 6.4, 15.2], [5.19, 9.43, 15.17], [2.71, 7.62, 15.17], [4.46, 7.82, 15.15], [11.18, 1.1, 15.18], [6.93, 1.47, 15.16], [1.98, 9.22, 15.13], [-1.19, 10.28, 15.12], [5.19, 1.67, 15.18], [-3.98, 11.51, 15.18], [4.48, 0.06, 15.13], [4.47, 4.98, 15.17], [0.21, 5.36, 15.14], [1.99, 1.46, 15.16], [-1.23, 2.52, 15.2], [-1.54, 5.55, 15.16], [9.42, 3.75, 15.18], [11.17, 3.94, 15.15], [-2.22, 8.85, 15.12], [6.95, 9.25, 15.14], [8.73, 5.37, 15.17], [7.91, 1.46, 16.59], [1.52, 10.07, 16.58], [10.7, 0.23, 16.6], [8.95, 0.04, 16.58], [2.21, 6.77, 16.6], [6.49, 6.37, 16.64], [4.71, 10.26, 16.62], [1.19, 5.34, 16.58], [1.52, 2.31, 16.61], [3.98, 4.11, 16.6], [2.23, 3.92, 16.58], [-4.49, 10.65, 16.62], [-0.23, 10.25, 16.59], [4.71, 2.51, 16.62], [7.92, 9.22, 16.59], [8.25, 6.2, 16.61], [-2.73, 8.0, 16.57], [-4.48, 7.81, 16.58], [8.93, 2.9, 16.62], [-0.24, 2.49, 16.63], [-2.0, 6.4, 16.62], [5.52, 6.37, 18.09], [5.18, 9.39, 18.07], [2.72, 7.6, 18.05], [4.47, 7.78, 18.08], [11.2, 1.05, 18.05], [6.94, 1.47, 18.04], [1.99, 9.2, 18.03], [-1.2, 10.25, 18.05], [5.18, 1.64, 18.06], [-3.99, 11.47, 18.08], [4.47, 0.03, 18.08], [4.49, 4.94, 18.05], [0.21, 5.35, 18.03], [1.99, 1.43, 18.04], [-1.21, 2.49, 18.07], [-1.54, 5.53, 18.07], [9.44, 3.72, 18.07], [-2.25, 3.91, 18.08], [-2.23, 8.82, 18.03], [6.94, 9.22, 18.04], [8.72, 5.32, 18.05], [7.92, 1.44, 19.48], [1.52, 10.04, 19.48], [10.7, 0.19, 19.48], [8.95, 0.01, 19.51], [2.23, 6.74, 19.48], [6.51, 6.33, 19.54], [4.7, 10.22, 19.52], [1.2, 5.32, 19.47], [1.52, 2.28, 19.48], [3.99, 4.08, 19.48], [2.23, 3.89, 19.49], [-4.5, 10.61, 19.52], [-0.23, 10.23, 19.52], [4.71, 2.47, 19.5], [7.91, 9.19, 19.48], [8.26, 6.16, 19.5], [-2.73, 7.98, 19.48], [-4.48, 7.78, 19.51], [8.96, 2.86, 19.52], [-0.23, 2.47, 19.5], [-2.01, 6.37, 19.53], [-4.47, 10.86, 3.81], [0.89, 1.51, 3.77], [-0.47, 3.81, 3.82], [-1.77, 6.17, 3.81], [-3.1, 8.49, 3.74], [-1.77, 10.84, 3.81], [3.63, 1.53, 3.82], [2.24, 3.85, 3.89], [0.89, 6.2, 3.77], [-0.44, 8.49, 3.81], [0.88, 10.83, 3.8], [6.29, 1.51, 3.69], [4.96, 3.86, 3.76], [3.56, 6.23, 3.83], [2.25, 8.54, 3.69], [3.59, 10.83, 3.81], [8.95, 1.53, 3.82], [7.61, 3.86, 3.81], [6.25, 6.18, 3.8], [4.91, 8.53, 3.8], [6.28, 10.84, 3.82], [11.62, 1.53, 3.7], [10.3, 3.83, 3.8], [8.93, 6.16, 3.75], [7.61, 8.55, 3.75], [-3.13, 10.03, 5.97], [2.24, 0.74, 5.96], [0.9, 3.06, 6.04], [-0.42, 5.4, 5.96], [-1.78, 7.71, 5.98], [-0.46, 10.04, 6.0], [4.95, 0.73, 6.0], [3.59, 3.04, 6.04], [2.26, 5.4, 6.03], [0.9, 7.73, 5.99], [2.22, 10.04, 5.96], [7.62, 0.74, 5.98], [6.28, 3.04, 5.98], [4.93, 5.38, 5.95], [3.56, 7.74, 5.99], [4.93, 10.04, 6.01], [10.32, 0.73, 5.96], [8.98, 3.07, 5.99], [7.61, 5.39, 5.97], [6.28, 7.73, 5.97], [-5.82, 10.06, 5.98], [12.98, 0.74, 6.0], [11.66, 3.04, 5.99], [10.3, 5.39, 5.96], [-4.48, 7.72, 5.89], [-1.82, 9.27, 8.19], [3.61, -0.07, 8.15], [2.29, 2.24, 8.23], [0.93, 4.6, 8.19], [-0.42, 6.95, 8.16], [0.83, 9.27, 8.19], [6.26, -0.05, 8.22], [4.97, 2.28, 8.23], [3.61, 4.6, 8.18], [2.24, 6.91, 8.29], [3.54, 9.23, 8.17], [8.96, -0.07, 8.16], [7.68, 2.3, 8.17], [6.28, 4.57, 8.14], [4.92, 6.89, 8.11], [6.27, 9.22, 8.18], [4.95, 11.52, 8.24], [10.36, 2.24, 8.16], [9.0, 4.61, 8.17], [7.64, 6.95, 8.14], [-4.48, 9.22, 8.13], [0.88, -0.04, 8.15], [-0.4, 2.28, 8.29], [-1.74, 4.61, 8.1], [-3.19, 6.95, 8.13], [-0.61, 8.5, 10.49], [3.7, 1.34, 10.38], [0.81, 6.16, 10.48], [2.07, 8.53, 10.36], [0.7, 10.79, 10.41], [6.47, 1.54, 10.33], [4.99, 3.8, 10.63], [3.47, 5.98, 10.55], [4.8, 8.33, 10.29], [3.58, 10.73, 10.4], [9.04, 1.46, 10.31], [7.72, 3.81, 10.39], [6.32, 6.11, 10.19], [7.58, 8.42, 10.48], [6.3, 10.71, 10.5], [11.67, 1.36, 10.38], [10.48, 3.78, 10.31], [8.96, 6.15, 10.45], [-3.19, 8.51, 10.42], [-4.51, 10.73, 10.19], [0.97, 1.42, 10.5], [-0.24, 3.78, 10.54], [-1.84, 6.2, 10.15], [2.35, 3.69, 10.38]], "top_of_the_easiest_route_A": [[5.54, 6.32, 21.01], [5.15, 9.35, 21.0], [2.75, 7.55, 20.96], [4.5, 7.74, 21.07], [11.21, 1.06, 20.9], [6.91, 1.42, 20.9], [2.03, 9.16, 20.9], [-1.2, 10.26, 21.0], [5.16, 1.6, 20.96], [-4.02, 11.43, 21.01], [-2.27, 11.63, 21.07], [4.49, 4.95, 20.89], [0.19, 5.29, 20.89], [2.04, 1.4, 20.89], [-1.2, 2.49, 20.96], [-1.53, 5.52, 21.01], [9.48, 3.67, 21.0], [-2.23, 3.91, 21.07], [-2.25, 8.87, 20.9], [6.88, 9.14, 20.9], [8.8, 5.27, 20.9], [7.87, 1.4, 22.33], [1.57, 10.0, 22.33], [10.71, 0.25, 22.33], [8.96, 0.0, 22.29], [2.17, 6.68, 22.28], [6.59, 6.1, 22.42], [4.6, 10.22, 22.42], [1.18, 5.32, 22.3], [1.52, 2.25, 22.3], [4.01, 4.08, 22.3], [2.24, 3.88, 22.2], [-4.73, 10.64, 22.42], [-0.17, 10.3, 22.42], [4.7, 2.54, 22.28], [7.78, 9.15, 22.37], [8.34, 6.04, 22.37], [-2.68, 8.09, 22.37], [-4.48, 7.76, 22.28], [9.01, 2.75, 22.42], [-0.16, 2.42, 22.28], [-1.86, 6.54, 22.42], [-5.71, 11.63, 1.37], [-0.47, 2.35, 1.54], [-1.8, 4.59, 1.66], [-3.11, 6.84, 1.65], [-4.36, 9.4, 1.65], [3.65, 0.03, 1.66], [2.27, 2.32, 1.72], [0.87, 4.64, 1.72], [-0.51, 6.89, 1.37], [-1.77, 9.26, 1.48], [-0.43, 11.61, 1.4], [4.92, 2.31, 1.54], [3.58, 4.69, 1.72], [2.26, 6.99, 1.54], [0.9, 9.22, 1.62], [8.96, 0.0, 1.68], [7.53, 2.38, 1.62], [6.22, 4.76, 1.37], [4.87, 7.02, 1.66], [3.6, 9.34, 1.4], [11.73, 0.05, 1.62], [10.27, 2.33, 1.4], [8.9, 4.66, 1.48], [7.47, 7.04, 1.65], [6.3, 9.36, 1.48], [5.52, 6.44, 12.3], [5.14, 9.57, 12.3], [2.68, 7.74, 12.2], [4.47, 7.91, 12.32], [11.27, 1.27, 12.41], [6.77, 1.46, 12.4], [2.14, 9.46, 12.18], [-1.11, 10.2, 12.35], [5.08, 1.69, 12.34], [-4.01, 11.44, 12.32], [-2.23, 11.61, 12.36], [4.47, 5.04, 12.26], [0.05, 5.24, 12.31], [2.05, 1.43, 12.28], [-1.16, 2.66, 12.35], [-1.62, 5.6, 12.35], [9.29, 3.78, 12.33], [11.06, 3.98, 12.37], [-2.2, 8.86, 12.34], [6.88, 9.35, 12.26], [8.68, 5.38, 12.31], [7.86, 1.5, 13.7], [1.57, 10.17, 13.69], [10.7, 0.33, 13.7], [8.96, 0.14, 13.66], [2.15, 6.86, 13.64], [6.47, 6.43, 13.76], [4.68, 10.36, 13.77], [1.15, 5.38, 13.61], [1.55, 2.36, 13.68], [3.94, 4.16, 13.67], [2.21, 3.98, 13.58], [-4.51, 10.65, 13.77], [-0.17, 10.23, 13.8], [4.6, 2.55, 13.77], [7.89, 9.27, 13.68], [8.21, 6.26, 13.71], [-2.78, 8.02, 13.72], [-4.53, 7.85, 13.65], [8.86, 2.93, 13.76], [-0.18, 2.56, 13.78], [-2.08, 6.43, 13.79], [5.48, 6.41, 15.18], [5.17, 9.44, 15.18], [2.7, 7.65, 15.12], [4.45, 7.83, 15.13], [11.2, 1.11, 15.19], [6.91, 1.5, 15.17], [2.03, 9.27, 15.14], [-1.21, 10.26, 15.2], [5.17, 1.67, 15.18], [-4.0, 11.51, 15.19], [4.47, 0.06, 15.15], [4.46, 4.98, 15.15], [0.22, 5.4, 15.13], [2.01, 1.49, 15.15], [-1.2, 2.52, 15.19], [-1.54, 5.55, 15.19], [9.42, 3.77, 15.18], [11.18, 3.94, 15.15], [-2.25, 8.85, 15.19], [6.92, 9.26, 15.15], [8.7, 5.37, 15.16], [7.91, 1.47, 16.6], [1.53, 10.08, 16.6], [10.7, 0.24, 16.61], [8.95, 0.06, 16.6], [2.21, 6.79, 16.57], [6.47, 6.37, 16.63], [4.7, 10.27, 16.63], [1.19, 5.36, 16.57], [1.52, 2.32, 16.6], [3.97, 4.12, 16.59], [2.22, 3.94, 16.57], [-4.51, 10.66, 16.62], [-0.23, 10.24, 16.64], [4.7, 2.52, 16.62], [7.9, 9.23, 16.59], [8.23, 6.2, 16.61], [-2.75, 7.99, 16.62], [-4.5, 7.81, 16.6], [8.93, 2.91, 16.62], [-0.23, 2.5, 16.63], [-2.02, 6.39, 16.64], [5.51, 6.37, 18.08], [5.18, 9.4, 18.07], [2.72, 7.6, 18.04], [4.47, 7.79, 18.08], [11.21, 1.06, 18.06], [6.93, 1.48, 18.05], [2.0, 9.2, 18.03], [-1.21, 10.25, 18.08], [5.18, 1.64, 18.06], [-4.0, 11.47, 18.08], [4.47, 0.03, 18.09], [4.49, 4.94, 18.04], [0.22, 5.36, 18.03], [2.0, 1.44, 18.04], [-1.21, 2.5, 18.07], [-1.54, 5.53, 18.08], [9.44, 3.72, 18.07], [-2.25, 3.92, 18.09], [-2.24, 8.82, 18.06], [6.93, 9.23, 18.04], [8.71, 5.32, 18.04], [7.92, 1.44, 19.48], [1.52, 10.04, 19.48], [10.7, 0.2, 19.48], [8.95, 0.02, 19.51], [2.23, 6.75, 19.48], [6.5, 6.33, 19.53], [4.69, 10.23, 19.53], [1.2, 5.32, 19.46], [1.52, 2.28, 19.48], [3.99, 4.08, 19.47], [2.23, 3.9, 19.49], [-4.51, 10.62, 19.53], [-0.23, 10.23, 19.53], [4.7, 2.47, 19.5], [7.9, 9.19, 19.48], [8.25, 6.16, 19.5], [-2.74, 7.97, 19.49], [-4.49, 7.77, 19.52], [8.96, 2.86, 19.52], [-0.23, 2.47, 19.5], [-2.01, 6.37, 19.54], [-4.47, 10.86, 3.8], [0.88, 1.52, 3.77], [-0.47, 3.82, 3.83], [-1.78, 6.17, 3.79], [-3.1, 8.5, 3.75], [-1.76, 10.84, 3.81], [3.64, 1.52, 3.83], [2.25, 3.84, 3.88], [0.89, 6.2, 3.77], [-0.45, 8.49, 3.79], [0.89, 10.83, 3.81], [6.3, 1.5, 3.7], [4.96, 3.85, 3.76], [3.58, 6.22, 3.82], [2.26, 8.54, 3.68], [3.59, 10.83, 3.82], [8.95, 1.53, 3.81], [7.61, 3.86, 3.82], [6.26, 6.18, 3.79], [4.92, 8.53, 3.79], [6.28, 10.85, 3.83], [11.61, 1.53, 3.7], [10.3, 3.83, 3.8], [8.93, 6.16, 3.75], [7.62, 8.55, 3.75], [-3.14, 10.05, 5.95], [2.22, 0.76, 5.96], [0.87, 3.06, 6.01], [-0.43, 5.4, 5.96], [-1.78, 7.72, 5.96], [-0.44, 10.03, 6.01], [4.96, 0.74, 6.0], [3.6, 3.03, 6.03], [2.26, 5.39, 5.99], [0.91, 7.72, 5.94], [2.24, 10.03, 5.97], [7.63, 0.73, 5.99], [6.29, 3.03, 5.98], [4.94, 5.36, 5.94], [3.59, 7.73, 5.96], [4.94, 10.04, 6.0], [10.31, 0.72, 5.98], [8.97, 3.06, 6.01], [7.62, 5.39, 5.97], [6.29, 7.73, 5.96], [-5.81, 10.06, 5.98], [12.97, 0.74, 6.0], [11.64, 3.03, 5.99], [10.3, 5.39, 5.97], [-4.47, 7.72, 5.9], [-1.83, 9.3, 8.16], [3.54, -0.02, 8.1], [2.22, 2.28, 8.17], [0.92, 4.62, 8.18], [-0.4, 6.94, 8.12], [0.92, 9.22, 8.19], [6.32, -0.08, 8.22], [4.95, 2.26, 8.29], [3.62, 4.57, 8.16], [2.32, 6.88, 8.09], [3.57, 9.24, 8.15], [8.96, -0.1, 8.2], [7.66, 2.28, 8.2], [6.29, 4.56, 8.13], [4.96, 6.88, 8.08], [6.27, 9.23, 8.18], [4.92, 11.5, 8.28], [10.35, 2.23, 8.18], [9.0, 4.61, 8.19], [7.66, 6.95, 8.15], [-4.48, 9.23, 8.15], [0.85, -0.02, 8.16], [-0.44, 2.28, 8.3], [-1.73, 4.62, 8.1], [-3.17, 6.97, 8.14], [-1.88, 10.98, 10.28], [3.5, 1.66, 10.47], [2.26, 3.86, 10.29], [1.45, 7.52, 10.27], [0.81, 10.37, 10.69], [6.49, 1.44, 10.37], [5.05, 3.81, 10.6], [3.58, 5.96, 10.43], [4.79, 8.3, 10.23], [3.48, 10.57, 10.57], [9.03, 1.46, 10.33], [7.71, 3.8, 10.42], [6.34, 6.12, 10.2], [7.54, 8.44, 10.49], [6.27, 10.72, 10.49], [11.59, 1.3, 10.4], [10.49, 3.77, 10.3], [8.99, 6.18, 10.44], [-3.22, 8.52, 10.52], [-4.53, 10.79, 10.2], [0.88, 1.48, 10.54], [-0.22, 4.02, 10.58], [-1.83, 6.19, 10.17], [-0.76, 8.48, 10.35]]}, "run_times": ["search for forms and paths on the learned potential PET-MAD, 25 runs (107 to 294 atoms): 2 to 2,204 s each on 8 vCPUs (AMD EPYC, AMD EPYC 9755, Intel Xeon).", "search for forms and paths on the learned potential PET-MAD, 4 runs (292 to 294 atoms): 39 to 10,933 s each on 16 vCPUs (AMD EPYC 9755, Intel Xeon, Intel Xeon 6975P-C).", "force constants on the learned potential PET-MAD, from which DFT's optimiser starts, 22 runs (292 to 294 atoms): 84 to 762 s each on 8 vCPUs (AMD EPYC, AMD EPYC 9755, Intel Xeon).", "r²SCAN relaxations of forms, paths and saddles in the DFT code, 28 runs (292 to 294 atoms): 12 to 208 s each on one H100.", "r²SCAN single point, with a search for lower electronic states, in the DFT code, 22 runs (107 to 294 atoms): 37 to 149 s each on one H100.", "PBEsol stresses of the perfect crystal, for its lattice, in the DFT code (1 atoms): 6 s on 16 vCPUs (AMD EPYC).", "PBEsol single point, with a search for lower electronic states, in the DFT code, 11 runs (107 to 294 atoms): 22 to 47 s each on one H100.", "RPBE stresses of the perfect crystal, for its lattice, in the DFT code (1 atoms): 5 s on 16 vCPUs (AMD EPYC).", "RPBE single point, with a search for lower electronic states, in the DFT code, 11 runs (107 to 294 atoms): 23 to 58 s each on one H100.", "r²SCAN single point, with a search for lower electronic states, in the DFT code (293 atoms): 112 s on one H200.", "PBEsol single point, with a search for lower electronic states, in the DFT code, 2 runs (108 to 293 atoms): 21 to 47 s each on one H200.", "RPBE single point, with a search for lower electronic states, in the DFT code, 2 runs (108 to 293 atoms): 22 to 56 s each on one H200.", "r²SCAN relaxations of forms, paths and saddles in the DFT code, 6 runs (107 to 108 atoms): 428 to 1,371 s each on 8 vCPUs (AMD EPYC, Intel Xeon, Intel Xeon 6975P-C)."]}